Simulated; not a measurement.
{"formula": "Pd2IrTe4", "space_group": "C2/m", "property": "orbital make-up of the electronic states", "method": {"name": "r²SCAN, with Löwdin's projections of the states", "program": "our DFT code", "known_error": "In our tests on 61 crystals, our DFT code and VASP agreed within 0.05 eV on a centre and 1 point on a share nine times in ten, but another choice of orbitals often changes a share by 10 to 60% of itself, and typically moves a centre by 0.1 eV, or by 0.3 for an early metal's d and 0.7 for a metal's p."}, "notes": ["Our DFT code projects the states on free atoms' orbitals, made orthogonal by Löwdin's method, and our own script averages over energy, so counts and shares are approximate.", "A shell's centre is the mean energy of the middle 80% of its filled states, over all its element's atoms, and its marks are the means around their 10% and 90% points. Its count includes its share of the bonds, so a formally empty shell has one too.", "Energies are from the Fermi level, and states are counted down to −12 eV, or −17 for Te 5s and Te 5p. A shell may have gaps between its marks, so its centre is a mean and needn't be a level. Weight in a distant band can pull a mark far out, and the centre too.", "Densities of states are of both spins, and are converged to about 5%, except beside narrow peaks and in dips. Those at the Fermi level are averaged over about 0.1 eV, so beside a steep edge they take in its tail.", "The rest of the states lies in shells that aren't named, such as most elements' outer s, or in no orbital, as between the atoms. Most metals' empty p shells aren't projected on, so their neighbours' counts and shares take in part of that weight.", "These states are calculated without spin–orbit coupling, which would split Ir 5d and Te 5p."], "values": {"filled_shells": {"Pd 4d": {"electrons_per_atom": 9.2, "centre_eV": -3.4, "lower_mark_eV": -5.2, "upper_mark_eV": -1.7}, "Ir 5d": {"electrons_per_atom": 8.1, "centre_eV": -3.11, "lower_mark_eV": -5.5, "upper_mark_eV": -1.1}, "Te 5s": {"electrons_per_atom": 1.8, "centre_eV": -12.05, "lower_mark_eV": -13.1, "upper_mark_eV": -6.7}, "Te 5p": {"electrons_per_atom": 4.1, "centre_eV": -3.96, "lower_mark_eV": -6.3, "upper_mark_eV": -0.9}}, "states_at_the_fermi_level_per_eV_per_atom": 0.49, "mean_states_per_eV_per_atom_in_ranges_from_the_fermi_level": {"−1.5 to 0 eV": 0.56, "−0.3 to 0 eV": 0.5, "0 to 0.3 eV": 0.47, "0 to 1.5 eV": 0.53}, "shares_at_the_fermi_level_percent": {"Te 5p": 56, "Pd 4d": 23, "Ir 5d": 12, "Te 5s": 5, "the rest": 4}, "states_at_the_fermi_level_per_eV_per_atom_of_its_element": {"Pd 4d": 0.4, "Ir 5d": 0.4, "Te 5s": 0.044, "Te 5p": 0.48}}, "structure": {"cell": {"a": 12.983, "b": 4.121, "c": 6.893, "beta": 119.02}, "sites": [["Pd", "4i", 0.2685, 0, 0.2959], ["Ir", "2a", 0, 0, 0], ["Te", "4i", 0.1093, 0, 0.4471], ["Te", "4i", 0.3689, 0, 0.0183]], "relaxed_in": "r²SCAN", "starting_structure": "a calculated one from the Alexandria database"}, "ground_state": {"method": "r²SCAN", "program": "our DFT code", "energy_above_hull_meV_per_atom": 91, "magnetic_order": "none"}, "notes_on_the_results": {"notes": ["Within 1.5 eV of the Fermi level the density of states, per eV and atom and averaged over about 0.1 eV, is highest (0.67) at the lower end of that range. Within 1.5 eV of the Fermi level it is lowest (0.38) at the upper end of that range."]}, "run_times": {"this_property": ["Our DFT code, r²SCAN single point with density of states (7 atoms, 486 k-points, 3,179-point k-mesh for the density of states): 59 s on 16 vCPUs (Intel Xeon)."]}}